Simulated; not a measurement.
{"property": "how strain changes a point defect's energies", "host": "bcc Mo", "formula": "Mo", "defect": "Mg on a site of Mo", "symbol": "Mg_Mo", "method": "Plane-wave PAW DFT, in a supercell of 128 sites with 6×6×6 k-points, Methfessel–Paxton smearing of 0.2 eV and the defect's own symmetry, at 0 K and without vibrations, dispersion or spin–orbit coupling. It started on that site and was rattled and relaxed, and no other site was searched. PBEsol relaxed the atoms to 0.005 eV/Å without strain, and to 0.01 at each strain of the series. r²SCAN and RPBE each moved the atoms again, without strain. Each method has its own lattice and elastic constants, and its cutoff's middle is 390 eV in PBEsol, 450 eV in r²SCAN and 390 eV in RPBE. Each relaxed cell was searched for lower electronic states of that symmetry. A strained one starts from the unstrained structure and magnetic order, so another form may come lower under strain. Dipoles come from the stress less the perfect supercell's, averaged over the defect's own symmetry.", "known_error": "On about 4×4×4 k-points the main method (PBEsol, or RPBE in Fe, Co and Ni) missed 63 measured volumes of solutes and vacancies in elemental metals by just over 25% of their mean size on average, with every clear sign right, which narrowly fails a mark that was set beforehand. It was worst in iron and for both vacancies that were checked, whose contractions came out about twice the measured ones. No compound was checked. The series' departures from straight lines depend on the k-mesh, and are unsure.", "definitions": "Strain and stress are positive in tension. The conventional cell's a lies along x and its b in the plane of x and y, and tensors are listed as xx, yy, zz, yz, xz and xy. The elastic dipole is minus the formation energy's slope in the strain, with the atoms' chemical potentials fixed. The relaxation volume is that energy's slope in the pressure, where 1 Å³ is 6.24 meV/GPa. It's the crystal's change of volume at a fixed number of sites. An atom's listed neighbours are only its nearest, and may leave out bonds that are over about a tenth longer. Under biaxial strain the crystal is a film on the named plane with a free face, and under uniaxial stress a bar along the named direction with free sides, both by linear elasticity.", "notes": [], "host_crystal": {"space_group": "Im-3m", "a_b_c_Å": {"PBEsol": [3.13, 3.13, 3.13], "r²SCAN": [3.151, 3.151, 3.151], "RPBE": [3.175, 3.175, 3.175]}, "volume_per_atom_Å3": {"PBEsol": 15.33, "r²SCAN": 15.64, "RPBE": 16.0}, "bulk_modulus_GPa": {"PBEsol": 280, "r²SCAN": 272, "RPBE": 249}, "elastic_constants_in_PBEsol_GPa": {"C11": 498, "C12": 171, "C44": 106}}, "structure_in_PBEsol": {"point_group_within_0.04_Å": "m-3m", "in_words": "One Mg has 8 Mo at 2.76 Å, and lies on a site of Mo, which in the perfect crystal has 8 neighbours at a mean 2.71 Å.", "nearest_atoms_Å": ["Mg 0.00 0.00 0.00", "Mo 1.59 1.59 -1.59", "Mo -1.59 -1.59 1.59", "Mo -1.59 -1.59 -1.59", "Mo -1.59 1.59 -1.59", "Mo 1.59 1.59 1.59", "Mo 1.59 -1.59 -1.59", "Mo 1.59 -1.59 1.59", "Mo -1.59 1.59 1.59"]}, "Bader_charges_and_volumes_in_PBEsol": "Mg +1.50 e and 5.2 Å³", "elastic_dipole_eV": {"PBEsol": [1.2, 1.2, 1.2, 0.0, 0.0, 0.0], "r²SCAN": [1.1, 1.1, 1.1, 0.0, 0.0, 0.0], "RPBE": [1.7, 1.7, 1.7, 0.0, 0.0, 0.0]}, "relaxation_volume_Å3": {"PBEsol": 0.7, "r²SCAN": 0.7, "RPBE": 1.1}, "slopes_of_the_formation_energy": {"meV_per_%_of_biaxial_strain": {"(1 1 0)": {"PBEsol": -13, "r²SCAN": -13, "RPBE": -19}}, "meV_per_%_of_strain_under_uniaxial_stress": {"[1 0 0]": {"PBEsol": -6, "r²SCAN": -6, "RPBE": -8}}}, "agreement_of_the_methods": "Each of the defect's volumes and slopes has 3 methods. Of the 3 that aren't close to zero, they agree on every sign, and their range is a median 33% of the largest size.", "series_in_PBEsol": {"hydrostatic_pressure": {"volume_change_%": [-1.5, 0.0, 1.5], "pressure_GPa": [4.34, 0.0, -4.06], "defect": {"change_in_formation_energy_meV": [14, 0, -22], "mean_distance_from_Mg_to_its_8_nearest_Mo_Å": [2.742, 2.759, 2.776]}}, "biaxial_strain_on_(1 1 0)": {"strain_%": [-2.0, -1.0, 0.0, 1.0, 2.0], "stress_GPa": [-10.17, -4.84, 0.0, 4.36, 8.28], "volume_change_per_unit_strain": 1.09, "defect": {"change_in_formation_energy_meV": [13, 11, 0, -16, -39], "mean_distance_from_Mg_to_its_8_nearest_Mo_Å": [2.734, 2.746, 2.759, 2.771, 2.784]}}, "uniaxial_stress_along_[1 0 0]": {"strain_%": [-1.0, 0.0, 1.0], "stress_GPa": [-4.2, 0.0, 4.0], "volume_change_per_unit_strain": 0.49, "defect": {"change_in_formation_energy_meV": [2, 0, -10], "mean_distance_from_Mg_to_its_8_nearest_Mo_Å": [2.753, 2.759, 2.764]}}}, "run_times": ["PBEsol relaxation, in the DFT code (128 atoms): 65 s on 32 vCPUs (AMD EPYC).", "PBEsol relaxation and search for lower states of the perfect supercell, in the DFT code (128 atoms): 113 s on 32 vCPUs (AMD EPYC).", "PBEsol relaxation and search for lower states, in the DFT code (128 atoms): 518 s on 32 vCPUs (AMD EPYC).", "PBEsol relaxations and searches for lower states under strain of the perfect supercell, in the DFT code, 3 runs (128 atoms): 189 to 1,262 s each on 32 vCPUs (AMD EPYC).", "PBEsol relaxations and searches for lower states under strain, in the DFT code, 3 runs (128 atoms): 828 to 2,119 s each on 32 vCPUs (AMD EPYC).", "r²SCAN relaxation and search for lower states of the perfect supercell, in the DFT code (128 atoms): 97 s on 32 vCPUs (AMD EPYC).", "r²SCAN relaxation and search for lower states, in the DFT code (128 atoms): 468 s on 32 vCPUs (AMD EPYC).", "RPBE relaxation and search for lower states of the perfect supercell, in the DFT code (128 atoms): 63 s on 32 vCPUs (AMD EPYC).", "RPBE relaxation and search for lower states, in the DFT code (128 atoms): 227 s on 32 vCPUs (AMD EPYC)."]}